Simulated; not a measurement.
{"formula": "Y3NiSi3", "space_group": "C2/m", "property": "electric field gradients and quadrupole couplings", "method": {"name": "r²SCAN", "program": "our DFT code", "known_error": "In our tests on 74 crystals, none a known magnet or with a U, 83 quadrupole couplings lay typically 10% from the measured ones, but small ones can be far off, and in four salts with nearly degenerate d orbitals Fe's Mössbauer splittings were mostly 1.6 to 3 times too large."}, "notes": ["The gradients are for atoms at rest. Vzz is the tensor's principal value of largest size. A coupling is the size of eQVzz/h, for the isotope's tabulated quadrupole moment Q (Stone, IAEA, INDC(NDS)-0833, 2021). A site's number counts its element's sites in the structure's order.", "The gradient at Ni is less sure than the known error says. In our repeats of gradients over 0.3 × 10²¹ V/m² that passed our other checks, our DFT code's and VASP's sizes differed by over a quarter at 17 of 48 sites of Ni and 12 of 44 of Ir, against 4% of all others.", "The gradients are those of the magnetic state, whose order, uneven filling of the orbitals or slight distortion can give a site a gradient or an asymmetry that the structure's symmetry forbids. Where it makes a site's atoms differ, the largest is given. An NQR line leaves out the hyperfine field of that order, which would split it."], "caution": "Some of these results are doubtful; see the notes after them.", "values": {"sites": {"Y1": {"Vzz_1e21_V_per_m2": 1.18, "asymmetry": 0.51}, "Y2": {"Vzz_1e21_V_per_m2": 1.91, "asymmetry": 0.61}, "Y3": {"Vzz_1e21_V_per_m2": -2.01, "asymmetry": 0.08}, "Ni": {"Vzz_1e21_V_per_m2": -2.4, "asymmetry": 0.37, "Vzz_axis": "along b", "isotope": "61Ni", "quadrupole_coupling_size_MHz": 9.41, "highest_NQR_line_MHz": 4.81}, "Si1": {"Vzz_1e21_V_per_m2": 4.29, "asymmetry": 0.18}, "Si2": {"Vzz_1e21_V_per_m2": -2.84, "asymmetry": 0.6}, "Si3": {"Vzz_1e21_V_per_m2": 3.1, "asymmetry": 0.34}}}, "structure": {"cell": {"a": 10.375, "b": 4.192, "c": 13.579, "beta": 110.75}, "sites": [["Y", "4i", 0.0309, 0, 0.3813], ["Y", "4i", 0.1017, 0, 0.9215], ["Y", "4i", 0.2485, 0, 0.228], ["Ni", "4i", 0.2521, 0, 0.5988], ["Si", "4i", 0.3575, 0, 0.4576], ["Si", "4i", 0.3868, 0, 0.9233], ["Si", "4i", 0.4505, 0, 0.763]], "relaxed_in": "r²SCAN", "starting_structure": "a calculated one from the Open Quantum Materials Database"}, "ground_state": {"method": "r²SCAN", "program": "our DFT code", "energy_above_hull_meV_per_atom": 31, "magnetic_order": "ferromagnetic", "kind_of_order_is_decided_in_this_method": false}, "notes_on_the_results": {"notes": ["By Löwdin's projections, Ni's d orbitals hold 8.86 electrons, and dxy + dx²−y² − (dxz + dyz)/2 − dz² is −0.03, with z along the axis of Vzz. These counts move charge from anions to cations, so they compare only between sites with like neighbours, and to about 0.03 electron. A positive imbalance makes Vzz more positive, but uneven p orbitals, which aren't counted, often outweigh it.", "At Y1, Y2, Y3, Si1, Si2 and Si3, a coarser mesh of k-points may change the gradient by up to a quarter, or by 0.04 × 10²¹ V/m² where it is small.", "The remaining notes are on the crystal's structure and ground state.", "The crystal lies 31 meV per atom above another structure of this formula, one from our own calculations in space group C2/m too but with its atoms arranged differently.", "The magnetic order is undecided, since a rougher run with opposed spins, which are slight within the atomic spheres, ended near or below parallel spins and wasn't followed up. DFT often gives a metal weak moments that the real one lacks, so this one's may not be real."]}, "run_times": {"this_property": ["Our DFT code, r²SCAN single point with electric field gradients, 2 runs (14 atoms, spin-polarised): 86 s (400 k-points) and 2.0 min (800 k-points) on 16 vCPUs (AMD EPYC).", "Our DFT code, r²SCAN single point (14 atoms, 400 k-points, spin-polarised): 1.7 min on 16 vCPUs (AMD EPYC).", "Together these used 82 vCPU-minutes."]}}